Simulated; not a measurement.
{"formula": "Mg4Sb2O9", "space_group": "P-3c1", "property": "point defect", "of": {"defect": "N on O's site", "site": ["O", "6f", 0.2864, 0, 0.25]}, "method": {"name": "HSE06 supercell at one k-point, with the atoms held where r²SCAN left them after a search in PBEsol, and corrected for its size", "program": "VASP 6.6.1, with our DFT code for the band gap and the permittivities, and pydefect 0.10.1 for the correction"}, "notes": ["Charges from +1 to −1 were calculated, in a supercell of 120 atoms whose images lie 10.3 Å apart. There, at one mean-value k-point, away from Γ, VASP relaxed eleven defect structures with PBEsol, and then, with r²SCAN, the best at each charge that the defect held. A relaxation stops, often at its first step in the second functional, once it is predicted to gain under 4 meV more in the first or 8 meV in the second, and that gain is counted. One that runs out of steps may have up to 50 meV left. The size correction (after Kumagai and Oba) uses a static permittivity of 8.3 to 11.1 by axis. Of two sites it is on the one that is lowest at a charge of −1, by 0.52 eV in PBEsol. Its other charges were started only there, and on another site its levels may differ.", "VASP then ran HSE06 on three of the defect's structures and on the perfect cell, with the atoms held. Those are the states that were stable in r²SCAN or might become so, and the hybrid hasn't tested any other charge. The valence-band top is the perfect cell's highest level, moved by r²SCAN's step from its k-point to the true top, and the gap of 4.8 eV is HSE06's by our DFT code. These values leave out spin–orbit coupling, which hardly changes the ground state's gap.", "Each charge's spin was chosen at a k-point that splits degenerate levels, and in PBEsol unless another came close there, so a higher one may be the true one. Only the nearest neighbours are listed, so longer bonds may be left out.", "The remaining notes are on the crystal's structure and ground state.", "The gap in r²SCAN is typically 20 to 30% too narrow, by our tests."], "caution": "Some of these results are doubtful; see the notes after them.", "values": {"host_band_gap_eV": 4.82, "stable_charges": [1, 0, -1], "transition_levels": [{"charges": "+1/0", "above_valence_band_eV": 0.85, "below_conduction_band_eV": 3.97}, {"charges": "0/-1", "above_valence_band_eV": 2.44, "below_conduction_band_eV": 2.38}]}, "structure": {"cell": {"a": 5.169, "c": 13.962}, "sites": [["Mg", "4d", "1/3", "2/3", 0.0175], ["Mg", "4d", "1/3", "2/3", 0.3131], ["Sb", "4c", 0, 0, 0.1441], ["O", "6f", 0.2864, 0, 0.25], ["O", "12g", 0.0288, 0.3525, 0.9144]], "relaxed_in": "r²SCAN", "starting_structure": "a calculated one from the Alexandria database"}, "ground_state": {"method": "r²SCAN", "program": "our DFT code", "energy_above_hull_meV_per_atom": 0, "magnetic_order": "none"}, "notes_on_the_results": {"notes": ["As the Fermi level rises through the gap, the defect's charge goes from +1 to 0, then −1. (+1/0) lies 0.85 eV above the valence-band top and 3.97 eV below the conduction-band bottom. (0/−1) lies 2.44 eV above the valence-band top and 2.38 eV below the conduction-band bottom.", "Counting from the valence-band top, the study from r²SCAN's energies, in the same gap, has (+1/0) at 1.04 eV; (0/−1) at 2.60 eV.", "At a charge of −1, it has 2 Sb at 2.03 Å and 2 Mg at 2.05 Å, where O had 2 Mg at 2.05 Å and 2 Sb at 2.09 Å. At a charge of 0, with one unpaired electron and 79% of the atoms' spin on one N, it has 2 Sb at 2.11 Å and 2 Mg at 2.14 Å, where O had 2 Mg at 2.05 Å and 2 Sb at 2.09 Å. At a charge of +1, with two unpaired electrons and 67% of the atoms' spin on one N, it has 2 Sb at 2.18 Å, 2 Mg at 2.21 Å and 2 O at 2.47 Å, where O had 2 Mg at 2.05 Å, 2 Sb at 2.09 Å and 2 O at 2.56 Å.", "HSE06 often makes so wide a gap too narrow, by a few tenths of an eV or, in the widest, by over 2 eV, so levels may lie further from one edge or both than is given, and one just inside the true gap may be missed."], "on_the_method": {"known_error": "Only two deep acceptors' levels were checked, which were 0.06 and 0.13 eV deeper than measured."}}, "run_times": {"this_property": ["Our DFT code, HSE06 single point (30 atoms, 36 k-points): 46 s on 16 vCPUs (AMD EPYC).", "Our DFT code, r²SCAN single point with band energies (30 atoms, 72 k-points, bands at 4 k-points): 16 s on 4 vCPUs (AMD EPYC).", "Our DFT code, r²SCAN DFPT Γ-point phonons, permittivity and Born charges with their ground state (30 atoms, 36 k-points, further k-points of its own for the field's response): 64 s on 16 vCPUs (AMD EPYC).", "pydefect, finite-size charge corrections, 13 runs: 2 to 3 s each on 4 vCPUs, summing to 28 s.", "Its runs, timed or not, include those on the perfect crystal, and the semilocal search for the defect's structures."]}}